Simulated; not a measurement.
{"formula": "FeNi4Cu2", "space_group": "C2/m", "property": "magnetic ground state among collinear orders", "method": {"name": "r²SCAN", "program": "dft", "known_error": "On metals of V to Ni other than oxides and halides in our tests, it told rightly whether a magnet has a net moment or is an antiferromagnet in 82 of 96, made strong magnets' net moments 14% too large on average, and gave moments to 13 of 22 that have no magnetic order. Its competing phases and elements may have used any of our builds. Put on one zero, their energies agreed within 0.13 meV per atom in nine of ten, but about one magnetic run in fifty ended in another state."}, "notes": ["The moments are spins alone, and a site's is that within a sphere whose radius is about 0.4 of its atom's shortest bond.", "A label such as Ni1 counts that element's sites, in the structure's order.", "Moments that are too large can reverse the polarisation's sign, as they do in iron.", "r²SCAN puts the magnetic metals Cr, Fe and Co too low in energy beside many of their compounds, so one that has been made can seem unstable, most of all where that element is among its competing phases.", "In our tests r²SCAN made most magnetic metals' net moments too large, a few by over half. A weak moment can be several times too large, and even a large one may not be real."], "caution": "Some of these results are doubtful; see the notes after them.", "values": {"magnetic_order": "ferromagnetic", "kind_of_order_is_decided_in_this_method": true, "net_moment_μB_per_formula_unit": 5.36, "magnetisation_T": 0.82, "site_moments_μB": {"Fe": 3.1, "Ni1": 0.69, "Ni2": 0.58, "Cu": 0.04}, "spin_polarisation_at_fermi_level_percent": -64, "list_of_orders": [{"order": "parallel spins", "energy_meV_per_magnetic_atom": 0}, {"order": "spins opposed in none of the Fe–Fe pairs at 3.47 Å, none at 4.33 Å and half at 5.62 Å", "energy_meV_per_magnetic_atom": 6.6}, {"order": "spins opposed in none of the Fe–Fe pairs at 3.47 Å, none at 4.33 Å and all at 5.62 Å", "energy_meV_per_magnetic_atom": 14.3}, {"order": "spins opposed in none of the Fe–Fe pairs at 3.47 Å, all at 4.33 Å and none at 5.62 Å", "energy_meV_per_magnetic_atom": 35}, {"order": "spins opposed in all of the Fe–Fe pairs at 3.47 Å, half at 4.33 Å and none at 5.62 Å", "energy_meV_per_magnetic_atom": 68}]}, "structure": {"cell": {"a": 7.935, "b": 3.474, "c": 5.614, "beta": 98.01}, "sites": [["Fe", "2a", 0, 0, 0], ["Ni", "4i", 0.2855, 0, 0.8637], ["Ni", "4i", 0.4309, 0, 0.2852], ["Cu", "4i", 0.1448, 0, 0.4304]], "relaxed_in": "r²SCAN", "starting_structure": "a calculated one from the Alexandria database"}, "ground_state": {"method": "r²SCAN", "program": "dft", "energy_above_hull_meV_per_atom": 82}, "notes_on_the_results": {"notes": ["By their coarse meshes of k-points, the list's energies can be several meV off.", "The polarisation is averaged over about 0.1 eV, and is negative since it favours the minority spin.", "This is the lowest state found from ten collinear starts. The list's distances and energies, per Fe or Ni atom, are from rougher runs with fewer k-points, on the structure relaxed from parallel spins. With the two compared states relaxed and with the full k-points, the best other state of short period (spins opposed in none of the pairs at 3.47 Å, none at 4.33 Å and all at 5.62 Å) lies 14.0 meV per Fe or Ni atom higher. An order that turns over less often, as with two layers up and two down, or unevenly, as with one spin in four, lies closer to parallel spins, at +6.1 meV per Fe or Ni atom with the full k-points, but isn't counted as the best other state. The list leaves out further states, from +43 up."]}}